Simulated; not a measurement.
{"formula": "Ag3Cu2PuO6", "space_group": "C2/m", "property": "electric field gradients and quadrupole couplings", "method": {"name": "r²SCAN+U (U = 1 eV on Pu)", "program": "dft", "known_error": "In our tests on 74 crystals, none a known magnet or with a U, 83 quadrupole couplings lay typically 10% from the measured ones, but small ones can be far off, and in four salts with nearly degenerate d orbitals Fe's Mössbauer splittings were mostly 1.6 to 3 times too large."}, "notes": ["The gradients are for atoms at rest. Vzz is the tensor's principal value of largest size. A coupling is the size of eQVzz/h, for the isotope's tabulated quadrupole moment Q (Stone, IAEA, INDC(NDS)-0833, 2021). A site's number counts its element's sites in the structure's order.", "Spin–orbit coupling is left out, which can move the gradients at and beside Pu. In our tests it moved some heavy elements' by next to nothing, and Bi's in Bi₂Se₃ by over half.", "The remaining notes are on the crystal's structure and ground state.", "r²SCAN binds monovalent Cu in oxides too weakly against divalent Cu and the metal, by about 0.1 eV for each Cu atom in our test against measurement. So it makes Cu₂O unstable against CuO and Cu, though the real one is stable.", "r²SCAN+U can choose the wrong magnetic order, or give one to a crystal that really has none."], "caution": "Some of these results are doubtful; see the notes after them.", "structure": {"cell": {"a": 5.765, "b": 9.036, "c": 6.538, "beta": 104.55}, "sites": [["Ag", "2a", 0, 0, 0], ["Ag", "4g", 0, 0.3258, 0], ["Cu", "4h", 0, 0.1608, 0.5], ["Pu", "2d", 0, 0.5, 0.5], ["O", "4i", 0.0989, 0, 0.3361], ["O", "8j", 0.0779, 0.322, 0.3227]], "relaxed_in": "r²SCAN+U (U = 1 eV on Pu)", "starting_structure": "a calculated one from the Alexandria database"}, "values": {"sites": {"Ag1": {"Vzz_1e21_V_per_m2": -16.4, "asymmetry": 0.17}, "Ag2": {"Vzz_1e21_V_per_m2": -19.0, "asymmetry": 0.11}, "Cu": {"Vzz_1e21_V_per_m2": -12.9, "asymmetry": 0.07, "Vzz_axis": "at 87° to its shortest bond (to O)", "isotope": "63Cu", "quadrupole_coupling_size_MHz": 68.7, "highest_NQR_line_MHz": 34.4}, "Pu": {"Vzz_1e21_V_per_m2": null}, "O1": {"Vzz_1e21_V_per_m2": 4.1, "asymmetry": 0.46, "isotope": "17O", "quadrupole_coupling_size_MHz": 2.54, "highest_NQR_line_MHz": 0.733}, "O2": {"Vzz_1e21_V_per_m2": 4.56, "asymmetry": 0.94, "isotope": "17O", "quadrupole_coupling_size_MHz": 2.82, "highest_NQR_line_MHz": 0.754}}}, "ground_state": {"method": "r²SCAN+U", "program": "dft", "energy_above_hull_meV_per_atom": 88, "magnetic_order": "antiferromagnetic"}, "notes_on_the_results": {"notes": ["In 10²¹ V/m², Vzz comes out as −40.5 (asymmetry 0.91) at Pu. That isn't given as a value, since the f shell may be partly filled, and this calculation can't be relied on for which of its orbitals are filled.", "By Löwdin's projections, Cu's d orbitals hold 9.31 electrons, and dxy + dx²−y² − (dxz + dyz)/2 − dz² is −0.56, with z along the axis of Vzz. These counts move charge from anions to cations, so they compare only between sites with like neighbours, and to about 0.03 electron. A positive imbalance makes Vzz more positive, but uneven p orbitals, which aren't counted, often outweigh it.", "The gradients are those of the magnetic state, whose order, uneven filling of the orbitals or slight distortion can give a site a gradient or an asymmetry that the structure's symmetry forbids. Where it makes a site's atoms differ, the largest is given. Vzz runs from −4.50 to +4.56 at O2. An NQR line leaves out the hyperfine field of that order, which would split it.", "Where the asymmetry is near 1, Vzz's sign and axis say little.", "The remaining notes are on the crystal's structure and ground state.", "The ground state's moments on plutonium are the spins alone, without the orbital moments that spin–orbit coupling brings. The real moments on plutonium, and their order, may be quite different, or they may vanish.", "In rougher runs, whose k-points may differ, another magnetic order lies only 2.7 meV per Cu or Pu atom above the one that is given, and has a gap in r²SCAN+U that is about 0.3 eV narrower.", "An order of the f orbitals strains the crystal by up to 0.3% and shifts atoms by up to 0.02 Å, which is averaged out in the structure that is given.", "The electrons with a U may settle in several states, and this is the lowest that a search found in this cell.", "The crystal has moments on Cu, which has no U, and in our tests on such compounds the gap in r²SCAN+U was typically a third of HSE06's."]}, "run_times": {"this_property": ["r²SCAN+U single point with electric field gradients (24 atoms, 147 k-points, spin-polarised): 2.5 min on 16 vCPUs (Intel Xeon).", "r²SCAN+U single point (24 atoms, 147 k-points, spin-polarised): 3.3 min on 16 vCPUs (Intel Xeon).", "Together these used 93 vCPU-minutes."]}}